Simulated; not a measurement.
{"formula": "Sc6S5", "space_group": "C2/m", "property": "relaxed structure and formation energy", "method": {"name": "r²SCAN", "program": "dft", "known_error": "On compounds other than oxides and halides in our tests, it missed measured formation enthalpies by 0.06 eV per atom and volumes by 1.6% on average. Its competing phases and elements may have used any of our builds. Put on one zero, their energies agreed within 0.13 meV per atom in nine of ten, but about one magnetic run in fifty ended in another state."}, "notes": ["A learned potential took the relaxation's first steps, and DFT finished it. No distortion of lower symmetry was looked for, except any that an order of spins or orbitals brings, so the crystal may be unstable against one.", "The hull is built from a list of measured and predicted phases of these elements, in the same method. Most of those were relaxed by a learned potential and then loosely by DFT, which in a few left the potential's cell as it was.", "In our tests the cohesive energies of 22 transition metals missed by 0.4 eV per atom on average, and a compound carries its elements' errors in proportion.", "The states at the Fermi level are averaged over about 0.1 eV.", "A label such as Sc1 counts that element's sites, in the structure's order.", "The formation energy is relative to hcp Sc (ferromagnetic in r²SCAN, unlike the real metal; the moments lower that metal by about 40 meV per Sc atom) and orthorhombic S₈.", "Our list of phases has no other structure of this formula, so none was compared."], "structure": {"cell": {"a": 6.312, "b": 10.92, "c": 6.319, "beta": 109.5}, "sites": [["Sc", "4i", 0.2441, 0, 0.7555], ["Sc", "8j", 0.2467, 0.1697, 0.2488], ["S", "2a", 0, 0, 0], ["S", "4g", 0, 0.3334, 0], ["S", "4h", 0, 0.1663, 0.5]], "relaxed_in": "r²SCAN", "before_relaxation": {"source": "a calculated one from the Alexandria database", "space_group": "C2/m", "cell": {"a": 6.331, "b": 10.929, "c": 6.332, "beta": 109.41}, "sites": [["Sc", "4i", 0.2437, 0, 0.7569], ["Sc", "8j", 0.2464, 0.1705, 0.248], ["S", "2a", 0, 0, 0], ["S", "4g", 0, 0.3337, 0], ["S", "4h", 0, 0.1661, 0.5]]}}, "values": {"formation_energy_eV_per_atom": -1.926, "energy_above_hull_meV_per_atom": 4, "cohesive_energy_eV_per_atom": 5.47, "band_gap_eV": 0.0, "states_at_fermi_level_per_eV_per_atom": 0.44, "unenhanced_sommerfeld_coefficient_mJ_per_K2_per_mol_of_atoms": 1.03, "density_g_per_cm3": 3.48, "volume_Å3_per_atom": 18.66, "magnetic_order": "none", "dimensions_of_bonding": 3, "is_polar": false, "nearest_neighbours_Å": {"Sc–S": 2.52}, "neighbours": {"Sc1": "5 S (1 at 2.52, 2 at 2.57 and 2 at 2.58 Å) and 12 Sc at 3.60 to 3.72 Å", "Sc2": "5 S (1 at 2.54, 2 at 2.57 and 2 at 2.59 Å) and 12 Sc at 3.60 to 3.72 Å", "S1": "6 Sc (2 at 2.52 and 4 at 2.59 Å)", "S2": "6 Sc (2 at 2.54, 2 at 2.58 and 2 at 2.59 Å)", "S3": "6 Sc at 2.57 Å"}, "lowest_mixture_of_other_formulas": [{"formula": "ScS", "space_group": "P6_3/mmc", "share_of_atoms": 0.909, "formation_energy_eV_per_atom": -2.123, "structure_is_by_analogy": true}, {"formula": "Sc", "share_of_atoms": 0.091}], "energy_above_that_mixture_meV_per_atom": 4}, "notes_on_the_results": {"notes": ["Through its 5 S, each Sc shares edges with 8 Sc, and corners with 9 Sc (Sc–S–Sc 91 to 180°).", "The relaxed crystal is itself among the listed phases, one from Alexandria.", "No lower state came from starting with parallel spins."]}, "run_times": {"relaxation_and_ground_state": ["The learned potential PET-MAD, first guess at the structure, which DFT may not use (11 atoms): 9 s on 4 vCPUs (Intel Xeon).", "r²SCAN single point, 4 runs (11 atoms): from 10 s (180 k-points, light settings) to 31 s (8×8×8 k-mesh) on 4 vCPUs, summing to 77 s.", "r²SCAN single point (11 atoms, 180 k-points, spin-polarised, light settings): 9 s on 16 vCPUs (AMD EPYC).", "r²SCAN relaxation (11 atoms, 192 k-points, 6 steps): 3 s on one H100 GPU.", "r²SCAN single point with band energies (11 atoms, 240 k-points, bands at 306 k-points): 36 s on 4 vCPUs (Intel Xeon 6975P-C).", "Together these used 11 vCPU-minutes and 3 s of an H100."]}}